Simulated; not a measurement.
{"formula": "Ge5Te4Se", "space_group": "I4/mmm", "property": "vacancy", "of": {"defect": "Te vacancy", "charge": 0}, "method": {"name": "r²SCAN+rVV10 supercell, relaxed in a fixed cell", "program": "dft", "known_error": "In 25 pure metals the vacancy's energy was 0.3 eV from the measured one on average and up to 1.1 eV off, and five vacancies other than O's in compounds with a gap were 0.2 to 1.1 eV too low; no alloy or metallic compound was checked, and of magnetic compounds only two oxides, whose O vacancies were 0.3 and 0.9 eV too high."}, "notes": ["Only the neutral defect was calculated, though in a crystal with a gap a charged one may cost less.", "An element's sites are numbered in the order in which the structure lists them.", "The values leave out spin–orbit coupling."], "caution": "The crystal's structure or ground state is in some doubt; see the notes after the results.", "structure": {"cell": {"a": 4.158, "c": 29.33}, "sites": [["Ge", "2a", 0, 0, 0], ["Ge", "4e", 0, 0, 0.2013], ["Ge", "4e", 0, 0, 0.4046], ["Te", "4e", 0, 0, 0.0994], ["Te", "4e", 0, 0, 0.3012], ["Se", "2b", 0, 0, 0.5]], "relaxed_in": "r²SCAN+rVV10", "starting_structure": "a calculated one from the Materials Project"}, "values": {"formation_energy_with_its_atom_put_in_its_element_eV": null, "element_as": null, "change_of_net_moment_muB": null}, "ground_state": {"method": "r²SCAN+rVV10", "program": "dft", "energy_above_hull_meV_per_atom": 70, "magnetic_order": "none"}, "notes_on_the_results": {"notes": ["Its energy isn't settled. The crystal itself has a lower form, into which the defect lets it relax. With the atom put back, the supercell of 90 atoms relaxes to 11 meV per atom under the crystal, or 1.02 eV in all. There Ge has moved furthest, by 0.22 Å, and to within 0.1 Å the space group is I4mm. In a supercell of 90 atoms that repeats every 12.5 Å, the calculation gave 2.26 eV for the vacancy on Te1, against trigonal Te (space group P3_121). That is after 0.07 eV was taken off, by an estimate, for electrons or holes that crowd the bands. The vacancy is set against the supercell relaxed without it, which lies 1.02 eV under the undistorted crystal. A lone vacancy's energy in this crystal may be very different, so nothing here counts as a value. A learned potential (PET-OMat) finds the crystal itself ready to distort, as DFT does, so DFT started from the undistorted crystal. Other minima weren't looked for, and one may be lower.", "The remaining notes are on the crystal's structure and ground state.", "In r²SCAN+rVV10, a gap as narrow as this crystal's is often half the real one, or less."]}, "run_times": {"this_property": ["The learned potential PET-OMat, relaxations of a supercell with a vacancy (89 atoms, 2 defect positions): 56 s on 16 vCPUs (AMD EPYC).", "r²SCAN+rVV10 relaxation in a fixed cell, 3 runs (9 k-points): from 73 s (90 atoms, 7 steps) to 2.6 min (89 atoms, 9 steps) on 16 vCPUs (Intel Xeon), summing to 5.7 min.", "r²SCAN+rVV10 single point, 7 runs: from 51 s to 2.1 min (both of those: 89 atoms, 9 k-points, spin-polarised) on 16 vCPUs, summing to 11 min.", "r²SCAN+rVV10 single point (10 atoms, 81 k-points): 6 s on 4 vCPUs (Intel Xeon 6975P-C).", "Together these used 4.8 vCPU-hours.", "Its runs, timed or not, include those on the perfect crystal, but not any shared ones behind its element's energy."]}}